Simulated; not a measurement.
{"formula": "Hg3Se2F2", "space_group": "I2_13", "property": "refractive index and optical absorption", "method": {"name": "r²SCAN by independent particles, moved to HSE06's gap, without excitons, local fields, phonons or spin–orbit coupling", "program": "dft", "known_error": "In our tests on 54 crystals with direct gaps over 1.2 eV, it missed the refractive index measured below the gap by 3% on average, while Abbe numbers were about a quarter too high, and absorption near the edge was often only half the measured."}, "notes": ["If p, d or f levels of Hg form a band edge, spin–orbit coupling mixes them, which can brighten a weak or forbidden transition, though not one that parity forbids.", "The onsets share the error of HSE06's gap. In our tests on 150 semiconductors to which it gave 1 to 4 eV, HSE06 missed the measured gap by 0.3 eV on average, and was up to about 1 eV too narrow in ionic ones.", "Coordinates of k are in the reciprocal axes of the conventional cell.", "The remaining notes are on the crystal's structure and ground state.", "The gap in r²SCAN is typically 20 to 30% too narrow, by our tests."], "caution": "Some of these results are doubtful; see the notes after them.", "values": {"refractive_index_at_long_wavelengths": 2.46, "electronic_permittivity": 6.07, "refractive_index_at_589_nm": 2.65, "abbe_number": null, "onset_of_direct_absorption_at_1_per_μm_eV": 2.86, "onset_above_band_gap_eV": 0.23, "onset_of_direct_absorption_at_10_per_μm_eV": 3.46, "direct_absorption_at_589_nm_per_μm": 0, "efficiency_of_an_ideal_solar_cell_0.5_μm_thick_by_direct_absorption_percent": 5.9}, "structure": {"cell": {"a": 8.449}, "sites": [["Hg", "12b", 0.3348, 0, 0.25], ["Se", "8a", 0.2911, 0.2911, 0.2911], ["F", "8a", 0.015, 0.015, 0.015]], "relaxed_in": "r²SCAN", "starting_structure": "a calculated one from the Materials Project"}, "ground_state": {"method": "r²SCAN", "program": "dft", "energy_above_hull_meV_per_atom": 0, "magnetic_order": "none"}, "notes_on_the_results": {"notes": ["Every transition is moved up by 0.54 eV, which makes the least direct gap 2.74 eV, as in HSE06. The band gap in HSE06 is 2.63 eV, and without phonons nothing is absorbed between the two.", "The transition across r²SCAN's least direct gap, at a point near k = (0.03, 0.03, 0.03), is weak: its Kane energy 2|p|²/m is 0.01 eV, as a mean over polarisations. The first transition at that point whose mean Kane energy is 1 eV or more lies 0.16 eV higher.", "Up to 10 eV, the mean ε₂, smoothed by 0.1 eV, has a peak of 11 at 4.4 eV.", "The index rises by 0.1733 from 656 to 486 nm, for an Abbe number of 9.5, which doesn't count, since the crystal absorbs at or near those wavelengths.", "Sunlight (AM1.5G) offers 4.7 mA/cm² above the band gap of 2.63 eV, of which a film 500 nm thick on a mirror, with no reflection at its front, absorbs 2.8 by direct transitions. With only the radiative loss of a perfect absorber with that gap, a film's efficiency would be 5.9%."]}, "run_times": {"this_property": ["HSE06 single point with band energies (14 atoms, 32 k-points, bands at 2 k-points): 56 s on 16 vCPUs (Intel Xeon).", "r²SCAN single point with independent-particle optics (14 atoms, 4×4×4 k-mesh, 164 bands, k·p interpolation between the k-points): 84 s on 4 vCPUs (Intel Xeon).", "r²SCAN single point with independent-particle optics (14 atoms, 4×4×4 k-mesh, 1 k-point for the optics, 24 empty bands): 34 s on 4 vCPUs (Intel Xeon).", "Together these used 23 vCPU-minutes."]}}